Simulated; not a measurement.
{"formula": "Mg3MnH7", "space_group": "P6_3/mmc", "property": "effective masses", "method": {"name": "r²SCAN without spin–orbit coupling or phonons, as the bare bands' conductivity masses, averaged over each edge's carriers at 300 K", "program": "The DFT code and BoltzTraP2 26.3.1"}, "notes": ["A carrier's mass is the harmonic mean over directions.", "The distance to the next band is the least at one k-point, among the states within 0.1 eV of the edge.", "Coordinates of k are in the reciprocal axes of the conventional cell.", "The remaining notes are on the crystal's structure and ground state.", "The gap in r²SCAN is typically 20 to 30% too narrow, by our tests."], "caution": "Some of these results are doubtful; see the notes after them.", "structure": {"cell": {"a": 4.646, "c": 10.197}, "sites": [["Mg", "2b", 0, 0, 0.25], ["Mg", "4f", "1/3", "2/3", 0.0655], ["Mn", "2a", 0, 0, 0], ["H", "2c", "1/3", "2/3", 0.25], ["H", "12k", 0.1633, 0.3266, 0.5932]], "relaxed_in": "r²SCAN", "starting_structure": "a calculated one from the Materials Project"}, "values": {"electron_mass_mₑ": 1.3, "electron_masses_by_direction_mₑ": {"in the ab plane": 1.4, "along c": 1.3}, "electron_density_of_states_mass_mₑ": 3.1, "effective_density_of_conduction_states_at_300_K_per_cm3": 1.3e+20, "conduction_bottom_at": "M", "distance_to_the_next_conduction_band_eV": 0.42, "hole_mass_mₑ": 5.8, "hole_masses_by_direction_mₑ": {"in the ab plane": 5.0, "along c": 8.7}, "hole_density_of_states_mass_mₑ": 12, "effective_density_of_valence_states_at_300_K_per_cm3": 1e+21, "valence_top_at": "M", "distance_to_the_next_valence_band_eV": 0.0}, "ground_state": {"method": "r²SCAN", "program": "dft", "energy_above_hull_meV_per_atom": 0, "magnetic_order": "none"}, "notes_on_the_results": {"notes": ["HSE06 puts the conduction bottom near k = (0.4, 0, 0), so the electrons' masses may differ from these."], "on_the_method": {"known_error": "We have no test on bands as narrow as its holes', whose masses depend strongly on the functional, and whose real carriers often hop as small polarons."}}, "run_times": {"this_property": ["r²SCAN single point with band energies (22 atoms, 75 k-points, bands at 36 k-points): 10 s on 4 vCPUs (AMD EPYC).", "r²SCAN single point with band energies, 5 runs (22 atoms, 75 k-points): from 5 s (bands at 68 k-points) to 16 s (bands at 320 k-points) on 16 vCPUs (AMD EPYC), summing to 47 s.", "BoltzTraP2, band interpolation and Boltzmann transport (22 atoms, 8 bands, 394 irreducible k-points): 23 s on 4 vCPUs (AMD EPYC).", "Together these used 15 vCPU-minutes."]}}